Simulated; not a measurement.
{"formula": "TlGdSe2", "space_group": "R-3m", "property": "magnetocrystalline anisotropy and orbital moments", "method": {"name": "r²SCAN with spin–orbit coupling, in the projected form, by second variation, and then self-consistently", "program": "dft", "known_error": "On insulators of Gd and Eu in our tests, the results that passed our checks missed the measured anisotropy by up to 0.4 meV for each such atom. r²SCAN has no unique form for spins that can tilt. On 60 random magnets with small cells, in the DFT code but with older PAW data and coarser k-meshes, the spin–orbit part in its multicollinear form, which we trust less, differed from the projected form's by a median of 21%, and had the other sign for 6."}, "notes": ["These values belong to the calculated collinear order, which may well not be the real one, and another order would have others.", "A half-filled f shell has next to no orbital moment, so its own anisotropy is small. In our tests on gadolinium and on compounds of it and of europium, the results that passed our checks missed the measured anisotropy by up to 0.4 meV for each such atom in insulators, in r²SCAN, and by up to 1.8 in metals, in PBEsol.", "The anisotropy is for 0 K, and includes the dipolar energy. We haven't tested the orbital moments against measurements.", "The remaining notes are on the crystal's structure and ground state.", "The gap in r²SCAN+rVV10 is typically 20 to 30% too narrow, by our tests.", "r²SCAN+rVV10 can choose the wrong magnetic order, or give one to a crystal that really has none."], "caution": "The crystal's structure or ground state is in some doubt; see the notes after the results.", "values": {"anisotropy_constant_MJ_per_m3": 0.13, "anisotropy_energy_meV_per_magnetic_atom": 0.097, "easy_axis": "[0.20 0.40 1]", "hard_axis": "[0.50 1 −0.01]", "direction_is_clear_of_the_known_error": false, "orbital_moments_μB": {"spins along [0.20 0.40 1]": {"Gd": 0.021}, "spins along a": {"Gd": 0.019}}}, "structure": {"cell": {"a": 4.182, "c": 23.038}, "sites": [["Tl", "3a", 0, 0, 0], ["Gd", "3b", 0, 0, 0.5], ["Se", "6c", 0, 0, 0.236]], "relaxed_in": "r²SCAN+rVV10", "starting_structure": "a calculated one from the Materials Project"}, "ground_state": {"method": "r²SCAN+rVV10", "program": "dft", "energy_above_hull_meV_per_atom": 0, "magnetic_order": "antiferromagnetic"}, "notes_on_the_results": {"notes": ["In the calculated order, spins are opposed in 2/3 of the Gd–Gd pairs at 4.18 Å. The real crystal's pattern can be another.", "Spin–orbit coupling is added to the collinear state by second variation, and then self-consistently. In r²SCAN the spin moments within atomic spheres are Gd ±6.99 μB. Without spin–orbit coupling, and on a rough k-mesh, the gap is about 1.5 eV. With the coupling, the narrowest in the self-consistent runs is 1.38 eV.", "The easiest direction comes out as [0.20 0.40 1]. Spins along a cost 0.097 meV per magnetic atom more, and along [0.50 1 −0.01], the hardest, 0.340. The barrier between the first two is K = 0.134 MJ/m³, to within about 0.002 from the k-points and their smearing. K is less than semilocal functionals can miss by for half-filled f shells, so which direction is easier isn't settled. The order has less symmetry than the crystal, and this is for the domain whose spins are reversed by the shortest step along [110] and kept by that along a.", "In meV per magnetic atom, the energy along a less that along [0.20 0.40 1] is made of +0.142 from spin–orbit coupling in second variation, −0.004 from making it self-consistent and −0.041 from the dipolar fields between the atoms (without a sample's shape). Half the change in each element's spin–orbit energy is Tl +0.000, Gd +0.105, Se +0.031. That splits what two elements cause together equally between them, and would add up to the first part if second order were exact.", "Orbital moments are means over a site's atoms, projected on orthogonalised (Löwdin) atomic orbitals, in second variation, and positive where parallel to the atom's spin.", "The dipolar part is summed over the spin density of the run without spin–orbit coupling. It leaves out each atom's field on itself, taking an atom to be all the points that lie nearest to it. With touching spheres as the atoms, it would be −0.040 meV per magnetic atom, in place of −0.041.", "In its projected form, r²SCAN sees the spin density only along the direction that is being tested, so a tilt of the spins away from that direction has no exchange field.", "The finest k-mesh has 384 points, with a smearing of 0.05 eV. The directions are compared by their free energies at that smearing. The PAW data and the cutoff, of 495 eV, are the defaults of the DFT code.", "The remaining notes are on the crystal's structure and ground state.", "In rougher runs, whose k-points may differ, another magnetic order has nearly the lowest one's energy, and a gap in r²SCAN+rVV10 that is about 0.5 eV wider."]}, "run_times": {"this_property": ["r²SCAN single point (8 atoms, 48 k-points, spin-polarised): 10 s on 16 vCPUs (Intel Xeon).", "NumPy and SciPy, dipolar sum over the spin density: 4 s on 16 vCPUs (Intel Xeon).", "r²SCAN single point with force-theorem magnetic anisotropy, continued from the converged state, 2 runs (8 atoms, 48 k-points, spin-polarised): 26 s and 81 s (384-point k-mesh for the non-self-consistent bands) on 16 vCPUs (Intel Xeon).", "r²SCAN+SOC single point, 4 runs (8 atoms, 384 k-points, non-collinear): 1.8 to 1.9 min each on 16 vCPUs (Intel Xeon), summing to 7.5 min.", "Together these used 2.6 vCPU-hours."]}}